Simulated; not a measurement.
{"case": "Sn in place of Si at the interface of NiSi₂(111) on Si(111), type B", "method": "The results below are calculated by density functional theory, and not measured. Each follows the name of its functional. The learned potential PET-MAD relaxed 152 starting structures. From its lowest, r²SCAN in our DFT code (PAW, 500 eV, Gaussian smearing of 0.1 eV) relaxed 9 to 0.02 eV/Å on a shifted 3×3 k-mesh, and gave the listed sites' values on 6×6. The slab has a dipole correction. Its two ends are held, at the distance that PET-MAD's relaxation or else the clean cell gave, unless r²SCAN's stress across it was over 0.3 GPa and so reset that. HSE06, also in our DFT code, ran on the whole cell at r²SCAN's structures. Its value is its difference from r²SCAN on 4×4, added to r²SCAN's. Taking that on 3×3 instead moves the energies and shifts that are given by up to 0.01 eV. For 4 of HSE06's sites our DFT code warned that a state with a gap or unpaired electrons might lie lower, which wasn't pursued. Band edges are the bulk crystal's in the same functional, placed in the cell by the potential at its atoms. For the lower density, only each region's lowest site, and any undistorted rival of a distorted one, were relaxed again by r²SCAN in a wider cell, with spin where they had it and values on 3×3. The meshes leave a change of under about 0.03 eV between the densities unresolved. A site has spin only where a moment is given. Nothing has spin–orbit coupling.", "check_against_measurements": "This method failed its check against measurements: r²SCAN missed 14 segregation and partition energies at silicides and germanides by 0.46 eV (root mean square), against 0.28 eV for guessing zero, though nearly all of those rest on one study each and about half weren't at equilibrium. Its shifts at the lowest site missed 22 measured changes in the effective barrier, mostly at unknown densities of dopant, by 0.26 eV, against 0.29 eV for guessing no change, and had the right sign for only 11 of the 15 that were 0.1 eV or more. No measurement tested the segregation energy from the semiconductor's interior, which site is lowest, the barriers themselves, or any value in HSE06 or at the lower density.", "numerical_checks": "In 24 cases at contacts, r²SCAN single points in VASP came within 0.08 eV of our DFT code's for one segregation energy each and any shift, and a finer k-mesh moved those by up to 0.04 eV. A longer search found no lower site for that energy but for a form of Se in Si that only a dense sheet can take. A slab thinner by a fifth moved four dopants' energies at one contact by up to 0.07 eV from the semiconductor's interior and 0.13 eV from the metal's.", "limits": "This is one ordered interface at 0 K, with one dopant atom in each cell. It has no steps, dislocations, vacancies, clusters or second phases, which can dominate a real sample, and nothing tests whether so much of the dopant would dissolve.", "interface": "Calculated figures here are r²SCAN's, unless another method is named. NiSi₂ (fluorite type, space group Fm-3m, with a = 5.39 Å before straining) is laid with its (111) face on Si(111), and its [−1 0 1] direction along the semiconductor's [1 0 −1]. The semiconductor has r²SCAN's own lattice, and the contact is strained to fit it, by +1.1% both along that direction and across it. That leaves it under a mean tension of 2.2 GPa, which a relaxed film lacks. That stress lowers a dopant's energy inside the contact by about 0.07 eV for each 5 Å³ that it adds, and does the opposite for one that shrinks the crystal. The Si ends in a plane of 4 Si. The next plane has 4 Si, and the one over it 4 Ni. The bonds from the semiconductor to the contact, up to 1.2 times the sum of the covalent radii, are 4 Si–Si of 2.36 Å. In type B the silicide is turned by 180° about the normal. Each Ni atom at the interface has seven Si neighbours. The slab has 29 Å of the semiconductor under 14 Å of the contact. The contact's far face is held on the strained crystal's sites, and is bare. Hydrogen closes every bond of the semiconductor's far face. The learned potential PET-MAD searched over where each crystal ends and how the two lie, with single atoms of Ni and Si added or removed, and r²SCAN relaxed 3 of its lowest structures. The lowest with no twin inside the Si was taken. Short anneals with that potential then found no lower arrangement of the same atoms. The search may have missed a lower structure, and kept only abrupt ones, so any mixing or further reaction of the two crystals is left out. The structure wasn't compared with a measured one.", "definitions": "The segregation energy is that of the cell with Sn on the lowest site found at the interface, less that with it on the lowest found in one side's interior, both in place of Si. It is negative where the dopant prefers the interface, which reaches from about 4.5 Å under the boundary to 3.4 Å over it. The boundary is the height at which Si, below, meets NiSi₂. The energies in sites count from that lowest site at the interface. Every cell is neutral and has one dopant, so in an interior too the dopants form a sheet. Its carriers can pass to the other side, 1 to 2 nm away, so that reference isn't a bulk crystal's at a set Fermi level. The shift is the doped cell's barrier for electrons less the clean cell's, from the electrostatic potential at the deep atoms of each side, so that it includes any band bending in the first 1 to 2 nm. The barrier for holes changes by as much the other way. A barrier lies between the Fermi level and a band edge of bulk Si, and is negative where the Fermi level is in that band. Sn was also tried in place of Ni or as an interstitial, with DFT only where the potential put that near the lowest. Sites that replace different atoms are compared at the chemical potentials that the crystals Si and NiSi₂ set.", "dopant_density_in_1e14_per_cm2": 1.95, "segregation_energy_eV": {"from the interior of Si": {"r2SCAN": -0.26, "HSE06": -0.31}, "from the interior of NiSi₂": {"r2SCAN": -0.83, "HSE06": -0.76}}, "electron_barrier_shift_eV": {"r2SCAN": -0.1, "HSE06": -0.11}, "lowest_site_at_the_interface": {"relaxed_in": "r2SCAN", "place": "the first atomic layer of NiSi₂", "sort": "in place of Si", "height_over_the_boundary_A": 0.9, "neighbours": "4 Si at 2.52 to 2.82 Å and 3 Ni at 2.55 Å", "replaces_atom": 79}, "partition_energy_eV": {"inside NiSi₂ less inside Si": {"r2SCAN": 0.57, "HSE06": 0.46}}, "barriers_eV": {"r2SCAN": {"clean": {"for electrons": 0.69, "for holes": 0.09}, "doped": {"for electrons": 0.59, "for holes": 0.19}}, "HSE06": {"clean": {"for electrons": 0.87, "for holes": 0.28}, "doped": {"for electrons": 0.76, "for holes": 0.39}}}, "at_a_lower_density_in_r2SCAN": {"dopant_density_in_1e14_per_cm2": 0.49, "segregation_energy_eV": {"from the interior of Si": -0.15, "from the interior of NiSi₂": -0.77}, "electron_barrier_shift_eV": -0.02, "neighbours_at_the_interface": "4 Si at 2.51 to 2.81 Å and 3 Ni at 2.56 Å"}, "sites": [{"relaxed_in": "r2SCAN", "place": "the interior of Si", "sort": "in place of Si", "height_over_the_boundary_A": -14.6, "neighbours": "4 Si at 2.50 to 2.54 Å", "replaces_atom": 36, "counts_as_the_interface": false, "energy_eV": {"r2SCAN": 0.26, "HSE06": 0.31}}, {"relaxed_in": "r2SCAN", "place": "the sixth atomic layer of Si", "sort": "in place of Si", "height_over_the_boundary_A": -8.3, "neighbours": "4 Si at 2.50 to 2.54 Å", "replaces_atom": 40, "counts_as_the_interface": false, "energy_eV": {"r2SCAN": 0.26}}, {"relaxed_in": "r2SCAN", "place": "the third atomic layer of Si", "sort": "in place of Si", "height_over_the_boundary_A": -4.3, "neighbours": "4 Si at 2.50 to 2.54 Å", "replaces_atom": 43, "counts_as_the_interface": true, "energy_eV": {"r2SCAN": 0.24, "HSE06": 0.29}, "electron_barrier_shift_eV": {"r2SCAN": -0.05, "HSE06": -0.02}}, {"relaxed_in": "r2SCAN", "place": "the second atomic layer of Si", "sort": "in place of Si", "height_over_the_boundary_A": -2.0, "neighbours": "4 Si at 2.51 to 2.54 Å", "replaces_atom": 77, "counts_as_the_interface": true, "energy_eV": {"r2SCAN": 0.23}, "electron_barrier_shift_eV": {"r2SCAN": -0.04}}, {"relaxed_in": "r2SCAN", "place": "the first atomic layer of Si", "sort": "in place of Si", "height_over_the_boundary_A": -1.2, "neighbours": "4 Si at 2.50 to 2.53 Å", "replaces_atom": 78, "counts_as_the_interface": true, "energy_eV": {"r2SCAN": 0.22}, "electron_barrier_shift_eV": {"r2SCAN": -0.04}}, {"relaxed_in": "r2SCAN", "place": "the first atomic layer of NiSi₂", "sort": "in place of Si", "height_over_the_boundary_A": 0.9, "neighbours": "4 Si at 2.52 to 2.82 Å and 3 Ni at 2.55 Å", "replaces_atom": 79, "counts_as_the_interface": true, "energy_eV": {"r2SCAN": 0.0, "HSE06": 0.0}, "electron_barrier_shift_eV": {"r2SCAN": -0.1, "HSE06": -0.11}}, {"relaxed_in": "r2SCAN", "place": "the interior of NiSi₂", "sort": "in place of Si", "height_over_the_boundary_A": 7.3, "neighbours": "4 Ni at 2.46 to 2.47 Å and 6 Si at 2.77 to 2.79 Å", "replaces_atom": 105, "counts_as_the_interface": false, "energy_eV": {"r2SCAN": 0.83}}, {"relaxed_in": "r2SCAN", "place": "the interior of NiSi₂", "sort": "in place of Si", "height_over_the_boundary_A": 8.8, "neighbours": "4 Ni at 2.45 to 2.47 Å and 6 Si at 2.76 to 2.80 Å", "replaces_atom": 109, "counts_as_the_interface": false, "energy_eV": {"r2SCAN": 0.83, "HSE06": 0.76}}], "change_in_an_electrons_potential_energy": {"about": "In r²SCAN, with the dopant on that lowest site: the median over the other atoms in slices of 4 Å, against the deep atoms of Si.", "height_over_the_boundary_A": [-30, -27, -22, -17, -14, -10, -6, -2, 2, 6, 10, 14], "eV": [0.0, 0.0, 0.0, 0.0, 0.0, 0.0, -0.02, -0.04, 0.15, 0.11, 0.1, 0.1]}, "structures": {"about": "Cartesian positions in Å, both relaxed in r²SCAN. The doped one has the lowest site at the interface, and began from PET-MAD's relaxed structure. Atoms count from 1.", "cell": [[7.6993, 0.0, 0.0], [-3.8496, 6.6678, 0.0], [0.0, 0.0, 59.7085]], "boundary_z": 38.21, "held_atoms": [1, 2, 8, 9, 15, 16, 22, 23, 29, 30, 31, 32, 111, 113, 114, 121, 123, 124, 131, 133, 134, 141, 143, 144], "clean": ["Si 3.845 2.228 7.995", "Si 5.770 3.340 8.754", "Si -1.931 3.341 11.108", "Si -0.007 4.453 11.895", "Si -0.009 4.453 14.251", "Si 1.916 5.565 15.037", "Si 1.914 5.565 17.394", "Si 1.922 5.563 7.995", "Si -0.003 0.006 8.755", "Si 7.693 0.007 11.109", "Si 1.918 1.119 11.895", "Si 1.916 1.119 14.252", "Si 3.841 2.231 15.037", "Si 3.839 2.231 17.394", "Si -0.003 2.229 7.996", "Si 1.921 3.341 8.756", "Si 1.919 3.341 11.110", "Si 3.843 4.453 11.896", "Si 3.841 4.453 14.252", "Si -1.934 5.565 15.037", "Si -1.935 5.565 17.394", "Si -1.929 5.562 7.995", "Si 3.846 0.006 8.754", "Si 3.843 0.007 11.109", "Si 5.767 1.119 11.895", "Si 5.766 1.119 14.251", "Si -0.009 2.231 15.037", "Si -0.011 2.231 17.394", "H 3.842 2.230 6.500", "H 1.920 5.561 6.500", "H 0.000 2.229 6.501", "H -1.929 5.562 6.500", "Si 7.688 0.009 18.180", "Si 7.686 0.010 20.537", "Si 1.911 1.121 21.322", "Si 1.910 1.122 23.679", "Si 3.834 2.234 24.465", "Si 3.832 2.234 26.822", "Si 5.756 3.346 27.607", "Si 5.755 3.346 29.964", "Si -0.020 4.458 30.750", "Si -0.023 4.459 33.107", "Si 1.902 5.571 33.892", "Si 5.763 3.343 18.180", "Si -1.938 3.343 20.537", "Si -0.013 4.455 21.322", "Si -0.015 4.456 23.679", "Si 1.909 5.567 24.465", "Si 1.907 5.568 26.822", "Si 7.681 0.012 27.607", "Si 7.680 0.012 29.964", "Si 1.905 1.124 30.750", "Si 1.902 1.125 33.107", "Si 3.826 2.237 33.892", "Si 3.839 0.009 18.180", "Si 3.837 0.010 20.537", "Si 5.761 1.121 21.322", "Si 5.759 1.122 23.679", "Si -0.016 2.233 24.465", "Si -0.018 2.234 26.822", "Si 1.907 3.346 27.607", "Si 1.905 3.346 29.964", "Si 3.829 4.458 30.750", "Si 3.827 4.459 33.107", "Si -1.948 5.571 33.892", "Si 1.914 3.343 18.180", "Si 1.912 3.344 20.536", "Si 3.836 4.455 21.322", "Si 3.834 4.456 23.679", "Si -1.941 5.567 24.465", "Si -1.943 5.568 26.822", "Si 3.831 0.012 27.607", "Si 3.830 0.012 29.964", "Si 5.754 1.124 30.750", "Si 5.752 1.125 33.107", "Si -0.023 2.237 33.892", "Si 1.907 5.567 36.251", "Si 7.682 0.010 37.032", "Si 7.652 0.027 39.392", "Ni 1.877 5.584 40.234", "Si 1.863 5.592 42.462", "Si 1.875 1.140 40.777", "Ni -0.063 4.481 43.215", "Si 3.831 2.233 36.251", "Si 5.757 3.344 37.032", "Si 5.728 3.361 39.393", "Ni 3.802 2.250 40.234", "Si 3.788 2.258 42.462", "Si -0.050 4.474 40.777", "Ni 1.862 1.147 43.215", "Si -1.943 5.567 36.251", "Si 3.832 0.010 37.032", "Si 3.803 0.027 39.393", "Ni -1.973 5.584 40.235", "Si -1.987 5.591 42.462", "Si 5.725 1.140 40.777", "Ni 3.787 4.481 43.215", "Si -0.018 2.233 36.251", "Si 1.907 3.344 37.032", "Si 1.878 3.361 39.392", "Ni -0.048 2.250 40.234", "Si -0.062 2.258 42.462", "Si 3.800 4.474 40.777", "Ni 5.712 1.147 43.215", "Si 5.732 1.135 45.525", "Si 1.866 3.367 43.935", "Ni 3.811 0.021 46.274", "Si 3.834 0.008 48.603", "Si -0.035 2.242 47.041", "Ni -1.935 5.562 49.360", "Si -1.929 5.558 51.691", "Si 5.766 1.115 50.157", "Ni 3.845 4.446 52.450", "Si 3.846 0.001 53.209", "Si 3.808 4.469 45.525", "Si 3.790 0.034 43.935", "Ni 1.886 3.355 46.274", "Si 1.909 3.342 48.603", "Si -1.960 5.576 47.041", "Ni -0.011 2.228 49.360", "Si -0.004 2.224 51.691", "Si 3.842 4.449 50.157", "Ni 5.770 1.112 52.450", "Si 1.921 3.335 53.209", "Si 1.883 1.135 45.525", "Si 5.715 3.368 43.935", "Ni 7.661 0.022 46.274", "Si 7.684 0.008 48.603", "Si 3.814 2.242 47.041", "Ni 1.914 5.561 49.360", "Si 1.920 5.558 51.691", "Si 1.917 1.115 50.157", "Ni -0.004 4.446 52.450", "Si 7.695 0.001 53.209", "Si -0.042 4.468 45.525", "Si 7.640 0.033 43.935", "Ni 5.736 3.355 46.274", "Si 5.759 3.342 48.603", "Si 1.890 5.576 47.041", "Ni 3.839 2.228 49.360", "Si 3.845 2.224 51.691", "Si -0.008 4.449 50.157", "Ni 1.921 1.112 52.450", "Si 5.771 3.335 53.209"], "doped": ["Si 3.845 2.228 7.776", "Si 5.770 3.340 8.535", "Si -1.932 3.341 10.892", "Si -0.008 4.453 11.681", "Si -0.010 4.454 14.039", "Si 1.914 5.566 14.827", "Si 1.911 5.567 17.187", "Si 1.922 5.563 7.777", "Si -0.003 0.006 8.536", "Si 7.693 0.007 10.893", "Si 1.917 1.119 11.682", "Si 1.915 1.120 14.040", "Si 3.839 2.232 14.829", "Si 3.836 2.233 17.188", "Si -0.003 2.229 7.778", "Si 1.921 3.341 8.538", "Si 1.918 3.342 10.894", "Si 3.843 4.453 11.682", "Si 3.840 4.454 14.040", "Si -1.935 5.566 14.828", "Si -1.938 5.567 17.187", "Si -1.929 5.562 7.777", "Si 3.846 0.006 8.536", "Si 3.843 0.008 10.893", "Si 5.767 1.119 11.681", "Si 5.764 1.120 14.040", "Si -0.011 2.232 14.828", "Si -0.013 2.234 17.187", "H 3.842 2.230 6.282", "H 1.920 5.561 6.282", "H 0.000 2.229 6.283", "H -1.929 5.562 6.282", "Si 7.685 0.011 17.973", "Si 7.683 0.012 20.331", "Si 1.906 1.123 21.121", "Si 1.903 1.124 23.480", "Si 3.829 2.237 24.260", "Si 3.826 2.238 26.616", "Si 5.745 3.347 27.412", "Si 5.740 3.346 29.770", "Si -0.027 4.462 30.519", "Si -0.031 4.464 32.860", "Si 1.868 5.562 33.695", "Si 5.761 3.345 17.976", "Si -1.941 3.346 20.335", "Si -0.017 4.458 21.125", "Si -0.020 4.459 23.486", "Si 1.905 5.571 24.272", "Si 1.903 5.573 26.633", "Si 7.675 0.016 27.429", "Si 7.672 0.017 29.793", "Si 1.900 1.130 30.578", "Si 1.899 1.133 32.944", "Si 3.817 2.242 33.756", "Si 3.836 0.011 17.976", "Si 3.833 0.012 20.335", "Si 5.758 1.123 21.121", "Si 5.756 1.124 23.480", "Si -0.021 2.236 24.272", "Si -0.024 2.237 26.633", "Si 1.905 3.347 27.412", "Si 1.906 3.346 29.770", "Si 3.822 4.459 30.578", "Si 3.819 4.459 32.944", "Si -1.932 5.562 33.694", "Si 1.910 3.345 17.976", "Si 1.908 3.346 20.335", "Si 3.832 4.459 21.121", "Si 3.829 4.461 23.480", "Si -1.947 5.571 24.272", "Si -1.950 5.573 26.633", "Si 3.825 0.021 27.412", "Si 3.823 0.025 29.770", "Si 5.744 1.130 30.578", "Si 5.738 1.133 32.943", "Si -0.032 2.270 33.695", "Si 1.842 5.544 36.053", "Si 7.672 0.016 36.547", "Sn 7.641 0.033 39.069", "Ni 1.824 5.564 40.231", "Si 1.861 5.592 42.452", "Si 1.883 1.155 40.776", "Ni -0.067 4.483 43.226", "Si 3.819 2.241 36.132", "Si 5.739 3.349 36.940", "Si 5.730 3.372 39.337", "Ni 3.791 2.256 40.178", "Si 3.788 2.257 42.424", "Si -0.059 4.479 40.789", "Ni 1.866 1.153 43.208", "Si -1.899 5.543 36.053", "Si 3.820 0.024 36.940", "Si 3.794 0.019 39.337", "Ni -1.938 5.564 40.232", "Si -1.988 5.592 42.452", "Si 5.693 1.158 40.778", "Ni 3.783 4.474 43.208", "Si -0.031 2.300 36.053", "Si 1.898 3.349 36.940", "Si 1.860 3.371 39.336", "Ni -0.058 2.306 40.231", "Si -0.063 2.259 42.452", "Si 3.790 4.458 40.775", "Ni 5.702 1.152 43.209", "Si 5.734 1.134 45.518", "Si 1.863 3.368 43.930", "Ni 3.814 0.021 46.273", "Si 3.837 0.007 48.604", "Si -0.034 2.240 47.036", "Ni -1.931 5.559 49.357", "Si -1.929 5.558 51.691", "Si 5.770 1.113 50.155", "Ni 3.845 4.446 52.450", "Si 3.846 0.001 53.209", "Si 3.811 4.463 45.517", "Si 3.787 0.037 43.930", "Ni 1.889 3.354 46.273", "Si 1.913 3.340 48.604", "Si -1.960 5.576 47.035", "Ni -0.006 2.224 49.357", "Si -0.004 2.224 51.691", "Si 3.846 4.447 50.155", "Ni 5.770 1.112 52.450", "Si 1.921 3.335 53.209", "Si 1.890 1.134 45.517", "Si 5.710 3.369 43.930", "Ni 7.664 0.019 46.261", "Si 7.688 0.005 48.598", "Si 3.815 2.242 47.039", "Ni 1.920 5.560 49.357", "Si 1.920 5.558 51.691", "Si 1.921 1.112 50.155", "Ni -0.004 4.446 52.450", "Si 7.695 0.001 53.209", "Si -0.040 4.467 45.528", "Si 7.637 0.035 43.919", "Ni 5.738 3.353 46.273", "Si 5.762 3.340 48.604", "Si 1.891 5.576 47.036", "Ni 3.843 2.225 49.360", "Si 3.845 2.224 51.691", "Si -0.004 4.447 50.154", "Ni 1.921 1.112 52.450", "Si 5.771 3.335 53.209"]}, "run_times": ["r²SCAN relaxation in our DFT code, 10 runs (144 atoms): 118 to 180 s each on 16 vCPUs (AMD EPYC).", "search of the dopant's sites with the learned potential PET-MAD (144 atoms): 397 s on 16 vCPUs (Intel Xeon).", "r²SCAN single point in our DFT code, 22 runs (144 atoms): 78 to 375 s each on 16 vCPUs (AMD EPYC).", "HSE06 single point in our DFT code, 10 runs (144 atoms): 198 to 441 s each on 32 vCPUs (AMD EPYC).", "r²SCAN relaxation in our DFT code, 4 runs (576 atoms): 601 to 998 s each on 60 vCPUs (AMD EPYC, Intel Xeon).", "r²SCAN single point in our DFT code, 4 runs (576 atoms): 597 to 809 s each on 60 vCPUs (Intel Xeon).", "r²SCAN band edges of a bulk crystal in our DFT code, 2 runs (2 atoms): 5 s each on 16 vCPUs (AMD EPYC).", "HSE06 band edges of a bulk crystal in our DFT code (2 atoms): 7 s on 16 vCPUs (AMD EPYC)."]}